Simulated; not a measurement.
{"material": "amorphous SiO₂/largely crystalline HfO₂ with an oxide layer of 75% Ge and 25% Sr", "family": "dipole layers between amorphous silica and largely crystalline hafnia", "design": {"dopant": "Ge", "codopant": "Sr", "share": 25}, "added_cations_1e14_per_cm2": {"Ge": 5.44, "Sr": 1.81}, "method": "Learned potentials made this structure. NEP89 quenched the two films, and PET-MAD relaxed them, and then, with every mass set to 25 u, melted the middle of the stack at 5000 K, held it at 3200 K for 4.5 ps, cooled it to 1400 K in 9 ps and then to 100 K, and relaxed it. r²SCAN at 500 eV (PAW, Γ point, dipole correction) then relaxed it for up to 12 steps, towards 0.12 eV/Å. Atoms tagged 0 stayed where the potentials put them, and those tagged 2 moved as one body. The undoped stacks' and crystalline oxides' values were calculated beforehand in the DFT code, with the same PAW files. A threshold shift is the vacuum step of a blank, which is the same stack with a layer of HfO₂, less this stack's.", "check_against_measurements": "This method missed its check: for six elements, differences between mean shifts were 0.32 V off, where 0.25 was allowed and predicting no change gives 0.44. That supports a large change's direction, and not its size. The other quantities are unchecked. No measured shift was compared for Ge. Measured with Sr alone, in other stacks: the most negative of five caps of unknown dose (Kirsch et al., Applied Physics Letters, 2008), whose shifts were 0.25 to 0.6 V in size (Sivasubramani et al., VLSI Symposium 2007).", "limits": "There is no silicon channel, gate metal or fixed charge, and the layer was put at the interface by hand. The potentials have no explicit long-range electrostatics. PET-MAD's energies favour large dipoles more than r²SCAN's do, so it probably exaggerates differences between layers. The slab's free faces can set its gap. The melt's height is fixed by an assumed volume for each oxide, which the added thickness mostly repeats.", "note": "This is one small glass. Its step scatters from glass to glass by 0.6 to 1.2 V, depending on the layer, so only the mean of many is a prediction. A state's shares are as the DFT code divides it among the atoms, and another division would give other shares.", "zero_of_the_shifts": "The blank only adds HfO₂ to HfO₂, which should shift nothing, yet its vacuum step lies 0.26 ± 0.05 V from that of the stack with no layer, for an unknown cause. So the zero of these shifts is unsure by about that much, and those from the blank were mostly more negative than the measured ones.", "threshold_shift_of_all_cells_V": {"mean": -0.5, "standard_error": 0.07, "cells": 128, "mean_from_the_stack_with_no_layer": -0.235}, "r2SCAN": {"vacuum_step_hafnia_less_silica_eV": -1.603, "slab_gap_eV": 3.741, "highest_filled_state_shares": {"O": 0.94, "Si": 0.05, "Hf": 0.0, "Ge": 0.0, "Sr": 0.01}, "lowest_empty_state_shares": {"O": 0.5, "Si": 0.01, "Hf": 0.41, "Ge": 0.08, "Sr": 0.01}, "threshold_shift_V": -0.042, "largest_force_left_eV_per_angstrom": 0.047, "dopants": {"Ge": {"effective_coordination_number": 4.11, "oxygen_bond_angstrom": 1.772, "share_of_its_oxygens_on_Si": 0.25, "share_of_its_oxygens_on_Hf": 0.55}, "Sr": {"effective_coordination_number": 4.62, "oxygen_bond_angstrom": 2.577, "share_of_its_oxygens_on_Si": 0.45, "share_of_its_oxygens_on_Hf": 0.45}}, "Si_O_Si_bridges": 44, "oxygens_on_one_Si": 8, "O_O_bonds": 0}, "structure_from_the_learned_potentials": {"cell_angstrom": [10.5, 10.5, 29.0], "elements": "O O O O O O Si Si Si O O O Si O Si Si Si Si O O O O O Si O O O Si O O Si O O O Si O O O Si O O Si O O O O O Si Si O Si O O O O O Si O O Si O Si O Si Si Si O O Si O O O O Hf Hf O Hf Hf O O Hf O O O Hf O O O O O O O Hf O Hf O O O O O Hf Hf O O O Hf Hf Hf O Hf O Hf O O O Hf O Hf O O O O O Hf O O O O O Hf O O Hf O Hf O O O Hf O O Hf Hf O O O O O Ge O Ge O Sr Ge O Ge Sr O O O O Ge Ge O O O", "tags": "1100110000001101000110000111010110110110110000010000101110000101010101111222211212222121212221212122212221121111211212122121111222121111111122121111111111111111111111", "positions_angstrom": [[9.433, 6.031, 10.049], [2.963, 4.718, 10.021], [2.245, 6.961, 5.896], [9.739, 0.756, 5.109], [0.997, 0.708, 11.061], [5.937, 10.221, 10.528], [4.377, 3.445, 6.677], [8.325, 4.834, 6.458], [2.793, 5.748, 6.824], [3.972, 4.904, 6.045], [1.731, 2.239, 8.747], [9.006, 8.667, 5.437], [2.633, 0.696, 10.746], [5.09, 1.268, 12.556], [6.05, 4.673, 8.685], [6.423, 0.565, 11.881], [5.438, 9.182, 6.514], [8.047, 7.608, 6.234], [8.058, 1.578, 6.88], [0.613, 3.963, 10.595], [3.502, 7.361, 10.608], [2.16, 9.079, 7.647], [0.265, 2.458, 6.686], [9.608, 6.411, 8.469], [4.755, 3.789, 8.238], [6.961, 3.884, 9.746], [8.966, 10.012, 10.445], [10.455, 9.942, 10.929], [3.973, 8.956, 5.838], [8.689, 4.006, 11.626], [6.451, 1.424, 6.758], [7.347, 1.788, 11.335], [10.412, 8.962, 12.283], [10.213, 9.863, 7.316], [9.937, 4.912, 11.188], [8.487, 6.41, 14.415], [1.187, 9.284, 5.239], [5.407, 5.922, 9.519], [10.037, 5.981, 14.125], [9.506, 5.06, 7.57], [10.298, 5.777, 12.503], [0.924, 8.531, 13.49], [5.422, 9.258, 8.157], [1.712, 4.614, 7.296], [3.032, 2.526, 6.564], [6.487, 8.022, 6.107], [5.645, 2.652, 6.046], [3.763, 6.097, 9.634], [9.346, 2.083, 6.02], [3.34, 6.514, 8.137], [2.411, 8.58, 6.111], [6.914, 4.845, 7.304], [7.161, 10.073, 12.882], [8.411, 7.38, 7.843], [0.862, 9.171, 9.817], [1.146, 9.85, 14.383], [2.045, 3.343, 10.097], [0.404, 7.352, 8.24], [8.251, 6.157, 5.521], [1.647, 2.975, 7.318], [6.047, 0.08, 5.954], [3.452, 8.385, 11.868], [5.942, 1.275, 8.291], [7.25, 3.384, 11.255], [10.173, 9.781, 5.695], [5.181, 0.076, 9.112], [8.738, 3.546, 5.536], [2.851, 2.308, 11.056], [0.667, 8.96, 8.26], [6.106, 3.877, 12.32], [3.158, 9.95, 11.636], [0.282, 1.774, 15.534], [4.595, 3.588, 17.878], [2.106, 4.43, 22.358], [9.103, 4.424, 22.364], [0.354, 0.289, 22.067], [0.36, 7.014, 23.46], [7.538, 8.031, 19.686], [5.534, 9.349, 20.261], [7.357, 5.539, 22.08], [3.995, 2.917, 19.655], [7.357, 0.29, 22.074], [5.609, 5.87, 23.891], [0.339, 3.01, 21.876], [3.856, 1.761, 23.459], [5.846, 1.671, 19.625], [2.104, 0.621, 23.877], [1.048, 7.799, 17.882], [5.603, 3.058, 23.844], [7.936, 4.295, 15.818], [2.114, 8.314, 23.823], [3.873, 8.263, 21.871], [0.351, 1.762, 23.459], [9.119, 6.903, 19.672], [3.864, 7.016, 23.459], [9.647, 9.958, 16.582], [9.11, 8.311, 23.837], [3.431, 1.052, 18.984], [2.11, 5.874, 23.883], [2.098, 3.06, 23.826], [5.61, 9.675, 22.355], [9.032, 0.208, 18.388], [9.106, 0.616, 23.884], [3.859, 0.29, 22.065], [5.614, 8.312, 23.834], [7.426, 3.022, 19.859], [9.727, 3.331, 16.194], [5.609, 4.425, 22.367], [3.915, 6.487, 18.144], [0.197, 2.933, 19.674], [2.179, 6.783, 20.237], [3.92, 7.755, 19.845], [5.601, 0.615, 23.882], [7.149, 3.994, 18.189], [1.941, 9.41, 20.08], [7.354, 1.762, 23.466], [8.892, 1.691, 19.713], [9.105, 9.675, 22.357], [7.262, 9.61, 18.259], [9.112, 5.868, 23.888], [3.864, 3.011, 21.878], [5.594, 5.01, 16.038], [3.861, 5.538, 22.075], [2.736, 7.486, 16.866], [7.122, 6.61, 17.417], [5.549, 4.244, 20.233], [4.437, 5.952, 13.745], [9.097, 3.059, 23.842], [7.352, 3.008, 21.881], [2.108, 9.68, 22.351], [9.206, 9.436, 20.035], [0.356, 5.536, 22.074], [5.307, 0.024, 18.567], [3.775, 9.046, 18.251], [6.44, 2.814, 16.617], [9.134, 4.13, 20.309], [0.009, 3.721, 17.904], [2.712, 5.675, 15.933], [0.481, 7.678, 19.781], [5.826, 6.853, 19.798], [0.354, 8.261, 21.874], [7.362, 7.016, 23.466], [5.665, 5.414, 18.322], [7.363, 8.26, 21.876], [5.672, 0.938, 16.849], [2.273, 7.901, 12.854], [2.116, 3.593, 20.051], [4.015, 3.32, 14.399], [4.848, 7.582, 14.247], [1.98, 10.167, 16.894], [4.018, 4.935, 15.101], [6.576, 2.242, 14.662], [7.687, 8.31, 11.348], [5.405, 2.727, 13.473], [8.243, 1.822, 17.009], [2.081, 10.467, 18.643], [7.271, 10.173, 15.321], [0.001, 4.714, 14.97], [0.358, 7.361, 14.456], [4.9, 8.308, 12.635], [3.75, 8.33, 15.354], [7.287, 6.032, 15.721], [0.613, 0.114, 15.852], [6.417, 7.586, 15.017], [0.584, 0.963, 18.801], [3.628, 0.445, 9.427]]}, "structure_after_r2SCAN": {"cell_angstrom": [10.5, 10.5, 29.0], "elements": "O O O O O O Si Si Si O O O Si O Si Si Si Si O O O O O Si O O O Si O O Si O O O Si O O O Si O O Si O O O O O Si Si O Si O O O O O Si O O Si O Si O Si Si Si O O Si O O O O Hf Hf O Hf Hf O O Hf O O O Hf O O O O O O O Hf O Hf O O O O O Hf Hf O O O Hf Hf Hf O Hf O Hf O O O Hf O Hf O O O O O Hf O O O O O Hf O O Hf O Hf O O O Hf O O Hf Hf O O O O O Ge O Ge O Sr Ge O Ge Sr O O O O Ge Ge O O O", "tags": "1100110000001101000110000111010110110110110000010000101110000101010101111222211212222121212221212122212221121111211212122121111222121111111122121111111111111111111111", "positions_angstrom": [[9.487, 6.028, 10.044], [2.958, 4.723, 10.02], [2.245, 6.961, 5.896], [9.739, 0.756, 5.109], [1.074, 0.696, 11.107], [6.003, 10.268, 10.521], [4.377, 3.445, 6.677], [8.325, 4.834, 6.458], [2.793, 5.748, 6.824], [3.972, 4.904, 6.045], [1.731, 2.239, 8.747], [9.006, 8.667, 5.437], [2.7, 0.7, 10.769], [5.165, 1.316, 12.486], [6.05, 4.673, 8.685], [6.522, 0.594, 11.847], [5.438, 9.182, 6.514], [8.047, 7.608, 6.234], [8.058, 1.578, 6.88], [0.609, 3.88, 10.508], [3.512, 7.38, 10.559], [2.16, 9.079, 7.647], [0.265, 2.458, 6.686], [9.608, 6.411, 8.469], [4.755, 3.789, 8.238], [7.007, 3.907, 9.734], [8.985, 9.957, 10.752], [10.522, 9.933, 11.02], [3.973, 8.956, 5.838], [8.741, 4.106, 11.656], [6.451, 1.424, 6.758], [7.453, 1.837, 11.344], [10.655, 8.944, 12.37], [10.213, 9.863, 7.316], [10.035, 4.902, 11.135], [8.784, 6.3, 14.102], [1.187, 9.284, 5.239], [5.404, 5.906, 9.52], [10.369, 5.929, 13.982], [9.506, 5.06, 7.57], [10.639, 5.741, 12.374], [1.202, 8.506, 13.53], [5.422, 9.258, 8.157], [1.712, 4.614, 7.296], [3.032, 2.526, 6.564], [6.487, 8.022, 6.107], [5.645, 2.652, 6.046], [3.77, 6.091, 9.624], [9.346, 2.083, 6.02], [3.34, 6.514, 8.137], [2.411, 8.58, 6.111], [6.914, 4.845, 7.304], [7.201, 10.166, 12.956], [8.411, 7.38, 7.843], [0.814, 9.194, 9.812], [1.519, 9.79, 14.438], [2.077, 3.324, 10.073], [0.404, 7.352, 8.24], [8.251, 6.157, 5.521], [1.647, 2.975, 7.318], [6.047, 0.08, 5.954], [3.599, 8.39, 11.812], [5.942, 1.275, 8.291], [7.327, 3.432, 11.248], [10.173, 9.781, 5.695], [5.22, 0.069, 9.123], [8.738, 3.546, 5.536], [2.9, 2.32, 11.046], [0.667, 8.96, 8.26], [6.179, 3.928, 12.302], [3.227, 9.944, 11.651], [0.661, 1.812, 15.46], [5.04, 3.699, 17.801], [2.572, 4.568, 22.308], [9.569, 4.562, 22.315], [0.82, 0.426, 22.017], [0.825, 7.151, 23.41], [8.007, 8.229, 19.704], [6.01, 9.453, 20.233], [7.823, 5.677, 22.03], [4.449, 3.076, 19.598], [7.823, 0.428, 22.024], [6.074, 6.008, 23.841], [0.804, 3.148, 21.826], [4.321, 1.898, 23.41], [6.292, 1.826, 19.586], [2.57, 0.758, 23.827], [1.506, 7.955, 17.847], [6.069, 3.196, 23.794], [8.24, 4.261, 15.621], [2.58, 8.451, 23.773], [4.339, 8.4, 21.821], [0.816, 1.9, 23.409], [9.572, 7.091, 19.599], [4.33, 7.153, 23.409], [10.094, 10.024, 16.611], [9.576, 8.448, 23.787], [3.868, 1.193, 18.98], [2.576, 6.011, 23.833], [2.563, 3.198, 23.776], [6.075, 9.813, 22.305], [9.426, 0.36, 18.334], [9.572, 0.753, 23.834], [4.324, 0.428, 22.015], [6.08, 8.45, 23.784], [7.861, 3.228, 19.793], [10.061, 3.348, 16.1], [6.075, 4.562, 22.317], [4.348, 6.582, 18.1], [0.629, 3.09, 19.589], [2.652, 6.921, 20.195], [4.416, 7.851, 19.793], [6.066, 0.753, 23.832], [7.582, 4.107, 18.065], [2.376, 9.561, 20.038], [7.819, 1.899, 23.417], [9.304, 1.884, 19.6], [9.571, 9.812, 22.308], [7.69, 9.737, 18.226], [9.578, 6.006, 23.838], [4.329, 3.149, 21.828], [5.887, 5.023, 15.838], [4.327, 5.675, 22.025], [3.173, 7.598, 16.844], [7.474, 6.654, 17.048], [6.003, 4.407, 20.162], [4.59, 5.983, 13.63], [9.562, 3.196, 23.792], [7.817, 3.146, 21.832], [2.573, 9.817, 22.301], [9.631, 9.63, 20.028], [0.821, 5.674, 22.024], [5.733, 0.161, 18.577], [4.246, 9.153, 18.232], [6.762, 2.889, 16.538], [9.585, 4.294, 20.247], [0.364, 3.782, 17.795], [3.034, 5.798, 15.93], [0.96, 7.823, 19.74], [6.351, 6.993, 19.618], [0.819, 8.399, 21.824], [7.827, 7.153, 23.416], [6.134, 5.566, 18.145], [7.829, 8.397, 21.826], [6.035, 1.002, 16.835], [2.546, 7.862, 12.914], [2.562, 3.733, 19.98], [4.103, 3.372, 14.343], [5.106, 7.594, 14.079], [2.446, 10.337, 16.868], [4.239, 4.984, 15.016], [6.671, 2.285, 14.608], [7.947, 8.169, 11.921], [5.484, 2.747, 13.426], [8.599, 1.869, 16.881], [2.503, 10.631, 18.614], [7.539, 10.274, 15.326], [0.337, 4.682, 14.841], [0.6, 7.316, 14.44], [5.099, 8.308, 12.466], [4.231, 8.396, 15.332], [7.577, 5.979, 15.408], [1.033, 0.177, 15.847], [6.78, 7.512, 14.571], [1.011, 1.107, 18.774], [3.66, 0.438, 9.438]]}, "run_times": ["melt and quench of 2 cells with the learned potential PET-MAD, 64 runs (166 atoms): 2,012 to 7,295 s each on 4 vCPUs (AMD EPYC, Intel Xeon).", "r²SCAN relaxation, 128 runs (166 atoms): 103 to 1,021 s each on 16 vCPUs (AMD EPYC, Intel Xeon).", "HSE06 single point, 4 runs (166 atoms): 735 to 802 s each on 16 vCPUs (AMD EPYC, Intel Xeon)."]}